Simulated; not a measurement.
{"formula": "PuOI", "space_group": "P4/nmm", "property": "magnetic ordering temperature, exchange couplings and magnons", "method": {"name": "r²SCAN linear response, with a classical Monte Carlo", "program": "The DFT code and UppASD 6.0.2", "known_error": "Our tests had too few crystals with such spins to give its error."}, "notes": ["These values belong to the calculated collinear order, which may well not be the real one, and another order would have others.", "The spins are turned slightly, with all the electrons free to relax, and the energy is mapped on E = −Σ J e·e over pairs of unit vectors, so a positive J favours parallel spins.", "The response is on a k-mesh of 54 points, with 252 empty bands and a smearing of 0.05 eV.", "The Curie–Weiss temperature is much rougher than an ordering temperature, and can have the wrong sign where couplings compete.", "With the same couplings, quantum spins S would have mean-field and Curie–Weiss temperatures (S + 1)/S times as large as these classical ones.", "The remaining notes are on the crystal's structure and ground state.", "A partly filled 5f shell has several states in r²SCAN, and a calculation can end in one that is up to 0.1 eV per atom above the lowest, with another gap and another ranking of the magnetic orders.", "r²SCAN puts the filled 5f levels of plutonium too high and the empty ones too low, so the real gap may be much wider than r²SCAN's, as it was by 1.5 to 2 eV in our tests of three dioxides.", "r²SCAN+rVV10 can choose the wrong magnetic order, or give one to a crystal that really has none."], "caution": "Some of these results are doubtful; see the notes after them.", "values": {"neel_temperature_K": null}, "structure": {"origin_choice": 2, "cell": {"a": 4.023, "c": 9.187}, "sites": [["Pu", "2c", 0.25, 0.25, 0.129], ["O", "2a", 0.75, 0.25, 0], ["I", "2c", 0.25, 0.25, 0.6699]], "relaxed_in": "r²SCAN+rVV10", "starting_structure": "a measured one from the Crystallography Open Database"}, "ground_state": {"method": "r²SCAN+rVV10", "program": "dft", "energy_above_hull_meV_per_atom": 0, "magnetic_order": "antiferromagnetic"}, "notes_on_the_results": {"notes": ["Because of the f moments of Pu, none of the figures below is given as a value.", "In this calculation it is an insulator. That is judged on a k-mesh, between whose points so narrow a gap may close. Its spins are Pu 4.98 μB, with what they induce around them. Spin–orbit coupling is left out, and the functional describes the f moments of Pu badly, so what follows may be far from the truth.", "The chief couplings in meV, each with the first atom's number of such neighbours and how their spins lie: Pu–Pu +6.35 (1 at 3.70 Å, parallel), +4.39 (2 at 3.70 Å, parallel), −3.24 (1 at 3.70 Å, opposed), +2.83 (2 at 4.02 Å, opposed), +1.73 (2 at 4.02 Å, parallel), +0.75 (2 at 5.69 Å, opposed), +0.45 (2 at 5.69 Å, parallel), +0.02 (8 at 9.32 Å, 75% opposed).", "All of one atom's couplings add up to: Pu +15.5 meV. In such a sum each counts as positive where it favours this order. The model fades them out between 7 and 14 Å, and each sum is of the faded ones, though the chief couplings are given whole. Pairs that the crystal's symmetry relates have different couplings in this order, which no Heisenberg model on a rigid lattice would give. The couplings are therefore averaged, and then add up to: Pu +5.83 meV. In the model, parallel spins lie 9.0 meV per spin below this order, with the structure held.", "Cooled in UppASD, the model ends in another collinear order, 9.0 meV per spin below this order. That gain is 75.6% of the cooled state's energy. In that state the Pu–Pu pairs at 3.70 Å that are opposed in this order have a mean cosine of +1.00, and the Pu–Pu pairs at 4.02 Å that are opposed in this order have a mean cosine of +1.00. That is for the averaged couplings. With those that were calculated, a small turn lowers this order's energy markedly, so a canted state or another order may lie lower.", "In a classical Monte Carlo (UppASD) the cooled state orders at 59 K, against 93 K in mean field. That state isn't the collinear order that was calculated. Couplings from small turns may not hold so far from the calculated order, so they suggest only that turning some spins would lower it. In one direction its order has next to no stiffness, since its layers or chains are hardly coupled or since couplings cancel, and a lone layer or chain of such spins never quite orders. So the Monte Carlo's figure is only an estimate: the temperature at which the order spreads across the finite sample that was simulated, or across one of its layers. Whether and where the real crystal orders would depend on its anisotropy and on quantum fluctuations, which are left out. The Curie–Weiss temperature is +93 K.", "In our tests this response put near neighbours' couplings up to about 4 meV too far in favour of the order that it started from. With couplings as weak as these, that can decide whether the order is stable, and raise its temperature and its magnons' energies and speeds.", "The remaining notes are on the crystal's structure and ground state.", "The ground state's moments on plutonium are the spins alone, without the orbital moments that spin–orbit coupling brings. The real moments on plutonium, and their order, may be quite different, or they may vanish.", "In its magnetic order, a distortion shifts atoms by up to 0.01 Å, which is averaged out in the structure that is given.", "The ground state's band edges weren't searched for again with spin–orbit coupling, so its gap with that may be too wide."]}, "run_times": {"this_property": ["r²SCAN single point (24 atoms, 45 k-points, spin-polarised, light settings): 61 s on 16 vCPUs (AMD EPYC).", "r²SCAN single point with exchange couplings (24 atoms, 54 k-points, spin-polarised): 14 min on 16 vCPUs (AMD EPYC).", "UppASD, classical Heisenberg Monte Carlo temperature scan with the model's ground state (8 spins and 616 couplings per cell, supercells of some thousands of spins): 50 s on 16 vCPUs (AMD EPYC).", "Together these used 4.3 vCPU-hours."]}}